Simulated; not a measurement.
{"formula": "LaFePdSi2", "space_group": "I-4m2", "property": "orbital make-up of the electronic states", "method": {"name": "r²SCAN, with Löwdin's projections of the states", "program": "our DFT code", "known_error": "In our tests on 61 crystals, our DFT code and VASP agreed within 0.05 eV on a centre and 1 point on a share nine times in ten, but another choice of orbitals often changes a share by 10 to 60% of itself, and typically moves a centre by 0.1 eV, or by 0.3 for an early metal's d and 0.7 for a metal's p."}, "notes": ["Our DFT code projects the states on free atoms' orbitals, made orthogonal by Löwdin's method, and our own script averages over energy, so counts and shares are approximate.", "A shell's centre is the mean energy of the middle 80% of its filled states, over all its element's atoms, and its marks are the means around their 10% and 90% points. Its count includes its share of the bonds, so a formally empty shell has one too.", "Energies are from the Fermi level, and states are counted down to −12 eV, or −17 for La 5d and Si 3p. A shell may have gaps between its marks, so its centre is a mean and needn't be a level. Weight in a distant band can pull a mark far out, and the centre too.", "Densities of states are of both spins, and are converged to about 5%, except beside narrow peaks and in dips. Those at the Fermi level are averaged over about 0.1 eV, so beside a steep edge they take in its tail.", "The rest of the states lies in shells that aren't named, such as most elements' outer s, or in no orbital, as between the atoms. Most metals' empty p shells aren't projected on, so their neighbours' counts and shares take in part of that weight.", "The d shell of La is wide enough to take in part of the neighbours' states, so its weight in the filled states and at the Fermi level can be too high.", "The f shell of La is empty in the free atom, so its count is mixed in from other states, and its weight in the filled states and at the Fermi level depends much on the projection.", "The remaining notes are on the crystal's structure and ground state.", "r²SCAN puts the magnetic metals Cr, Fe and Co too low in energy beside many of their compounds, so one that has been made can seem unstable, most of all where that element is among its competing phases.", "r²SCAN can give a metal moments that are too large, or that the real one lacks, and can choose the wrong order."], "caution": "The crystal's structure or ground state is in some doubt; see the notes after the results.", "structure": {"cell": {"a": 4.214, "c": 10.034}, "sites": [["La", "2a", 0, 0, 0], ["Fe", "2c", 0, 0.5, 0.25], ["Pd", "2d", 0, 0.5, 0.75], ["Si", "4e", 0, 0, 0.3753]], "relaxed_in": "r²SCAN", "starting_structure": "a calculated one from the Open Quantum Materials Database"}, "values": {"filled_shells": {"La 5d": {"electrons_per_atom": 2.3, "centre_eV": -2.69, "lower_mark_eV": -7.8, "upper_mark_eV": -0.4}, "La 4f": {"electrons_per_atom": 0.2, "centre_eV": -2.07, "lower_mark_eV": -5.5, "upper_mark_eV": -0.3}, "Fe 3d": {"electrons_per_atom": 6.7, "centre_eV": -2.63, "lower_mark_eV": -4.3, "upper_mark_eV": -0.5}, "Pd 4d": {"electrons_per_atom": 9.2, "centre_eV": -3.91, "lower_mark_eV": -5.4, "upper_mark_eV": -1.9}, "Si 3p": {"electrons_per_atom": 3.0, "centre_eV": -3.18, "lower_mark_eV": -6.4, "upper_mark_eV": -0.8}}, "states_at_the_fermi_level_per_eV_per_atom": 0.42, "mean_states_per_eV_per_atom_in_ranges_from_the_fermi_level": {"−1.5 to 0 eV": 0.68, "−0.3 to 0 eV": 0.57, "0 to 0.3 eV": 0.53, "0 to 1.5 eV": 0.53}, "shares_at_the_fermi_level_percent": {"Fe 3d": 43, "La 5d": 24, "Si 3p": 16, "Pd 4d": 7, "La 4f": 2, "the rest": 8}, "states_at_the_fermi_level_per_eV_per_atom_of_its_element": {"La 5d": 0.51, "La 4f": 0.044, "Fe 3d": 0.91, "Pd 4d": 0.15, "Si 3p": 0.17}}, "ground_state": {"method": "r²SCAN", "program": "our DFT code", "energy_above_hull_meV_per_atom": 49, "magnetic_order": "antiferromagnetic"}, "notes_on_the_results": {"notes": ["Within 1.5 eV of the Fermi level the density of states, per eV and atom and averaged over about 0.1 eV, is highest (0.97) at −1.20 eV. It stays above half of that from −2.33 to −0.08 eV, which reaches beyond those 1.5 eV. Within 1.5 eV of the Fermi level it is lowest (0.33) at +1.00 eV.", "The remaining notes are on the crystal's structure and ground state.", "In its magnetic order, a distortion strains the crystal by up to 0.4%, which is averaged out in the structure that is given."]}, "run_times": {"this_property": ["Our DFT code, r²SCAN single point with density of states (10 atoms, 294 k-points, 1,859-point k-mesh for the density of states, spin-polarised): 1.9 min on 16 vCPUs (AMD EPYC)."]}}